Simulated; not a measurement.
{"material": "amorphous TiO₂ on 4H-SiC", "family": "amorphous insulators on GaN and silicon carbide", "design": {"channel": "4H-SiC", "host": "Ti", "guest": null, "share": 0.3, "nitrogen": 0}, "what": "one periodic stack of amorphous TiO₂ and 4H-SiC(0001), with two interfaces", "formula": "Ti32C120H24O76Si120", "method": "Quenched from the melt with the learned potential PET-MAD, and partly relaxed in r²SCAN with the channel's inner planes held. The barriers use this stack's line-up, HSE06 edges for the channel, and dielectric-dependent PBE0 edges for the vibrating glass. The channel is two mirrored halves, whose backs are capped with hydrogen and face each other across a gap.", "check_against_measurements": {"summary": "Barriers for holes were compared with 18 photoemission values from three groups, mostly of simple oxides on GaN. A change of insulator within one group's values was 0.63 eV off, against 1.03 eV for predicting no change, but among the metal oxides alone it was hardly better than predicting no change. Barriers for electrons failed the same check (1.6 eV off, no better than no change), and oxynitrides, the interface's own dipole and the other properties are unchecked.", "properties": {"barrier for holes": {"bar": "missed, with an error in a change of 0.63 eV, where 0.5 was allowed and predicting no change gives 1.03", "least_change_taken_as_resolved": "0.65 eV"}}, "failed": {"barrier for electrons": "an error in a change of 1.63 eV, against a bar of 0.50 and 1.60 for predicting no change"}}, "caveats": ["The hybrid's gaps of these glasses can miss those of real films by about 2 eV either way. Silica's is 9.9 eV against a measured 8.9 (Afanas'ev and Stesmans, 2000), and MgO's barriers on GaN are 2.3 eV for holes and 0.1 for electrons, against a measured 1.2 and 2.8 (Supardan and colleagues, 2019)."], "caution": "Some of these results are doubtful; see the notes after them.", "quench_ps": 13.8, "barriers_ev": {"electrons": -0.563, "holes": 2.087}, "r2scan_gap_at_one_k_point_ev": 1.758, "largest_force_left_ev_angstrom": 0.09, "structure_from_learned_potential": {"lattice_angstrom": [[9.228, 5.328, 0.0], [-9.228, 5.328, 0.0], [0.0, 0.0, 42.713]], "sites_fractional": [["Si", 0.0038, 0.508, 0.6408], ["Si", 0.1679, 0.8402, 0.6416], ["Si", 0.0074, 0.0077, 0.642], ["Si", 0.1651, 0.339, 0.642], ["Si", 0.3335, 0.6742, 0.6421], ["Si", 0.3396, 0.1852, 0.6427], ["Si", 0.5079, 0.512, 0.6415], ["Si", 0.6697, 0.8404, 0.6415], ["Si", 0.4998, 0.0082, 0.6444], ["Si", 0.6666, 0.342, 0.6425], ["Si", 0.8387, 0.6805, 0.6414], ["Si", 0.8361, 0.1767, 0.6419], ["C", 0.169, 0.6743, 0.6262], ["C", 0.3355, 0.0107, 0.6289], ["C", 0.1699, 0.1755, 0.6272], ["C", 0.3359, 0.5065, 0.6285], ["C", 0.5015, 0.8417, 0.6283], ["C", 0.5046, 0.3443, 0.626], ["C", 0.6708, 0.6757, 0.6259], ["C", 0.8379, 0.0083, 0.6282], ["C", 0.6664, 0.1728, 0.6284], ["C", 0.8356, 0.5083, 0.6282], ["C", 0.0045, 0.8415, 0.6259], ["C", 0.0013, 0.3406, 0.6259], ["Si", 0.167, 0.6678, 0.5825], ["Si", 0.3338, 0.0022, 0.5836], ["Si", 0.1673, 0.1681, 0.583], ["Si", 0.3337, 0.5009, 0.5833], ["Si", 0.5, 0.835, 0.5834], ["Si", 0.5007, 0.3351, 0.5825], ["Si", 0.6673, 0.6678, 0.5824], ["Si", 0.8343, 0.0014, 0.5833], ["Si", 0.666, 0.1674, 0.5835], ["Si", 0.8334, 0.5013, 0.5832], ["Si", 0.0007, 0.8346, 0.5824], ["Si", 0.0002, 0.3343, 0.5824], ["C", 0.1667, 0.5, 0.568], ["C", 0.3333, 0.8333, 0.568], ["C", 0.1667, 1.0, 0.568], ["C", 0.3333, 0.3333, 0.568], ["C", 0.5, 0.6667, 0.568], ["C", 0.5, 0.1667, 0.568], ["C", 0.6667, 0.5, 0.568], ["C", 0.8333, 0.8333, 0.568], ["C", 0.6667, 1.0, 0.568], ["C", 0.8333, 0.3333, 0.568], ["C", 0.0, 0.6667, 0.568], ["C", 0.0, 0.1667, 0.568], ["Si", 0.1667, 0.5, 0.5237], ["Si", 0.3333, 0.8333, 0.5237], ["Si", 0.1667, 1.0, 0.5237], ["Si", 0.3333, 0.3333, 0.5237], ["Si", 0.5, 0.6667, 0.5237], ["Si", 0.5, 0.1667, 0.5237], ["Si", 0.6667, 0.5, 0.5237], ["Si", 0.8333, 0.8333, 0.5237], ["Si", 0.6667, 1.0, 0.5237], ["Si", 0.8333, 0.3333, 0.5237], ["Si", 0.0, 0.6667, 0.5237], ["Si", 0.0, 0.1667, 0.5237], ["C", 0.1667, 0.6667, 0.5089], ["C", 0.3333, 0.0, 0.5089], ["C", 0.1667, 0.1667, 0.5089], ["C", 0.3333, 0.5, 0.5089], ["C", 0.5, 0.8333, 0.5089], ["C", 0.5, 0.3333, 0.5089], ["C", 0.6667, 0.6667, 0.5089], ["C", 0.8333, 0.0, 0.5089], ["C", 0.6667, 0.1667, 0.5089], ["C", 0.8333, 0.5, 0.5089], ["C", 0.0, 0.8333, 0.5089], ["C", 0.0, 0.3333, 0.5089], ["Si", 0.1667, 0.6667, 0.4647], ["Si", 0.3333, 0.0, 0.4647], ["Si", 0.1667, 0.1667, 0.4647], ["Si", 0.3333, 0.5, 0.4647], ["Si", 0.5, 0.8333, 0.4647], ["Si", 0.5, 0.3333, 0.4647], ["Si", 0.6667, 0.6667, 0.4647], ["Si", 0.8333, 0.0, 0.4647], ["Si", 0.6667, 0.1667, 0.4647], ["Si", 0.8333, 0.5, 0.4647], ["Si", 0.0, 0.8333, 0.4647], ["Si", 0.0, 0.3333, 0.4647], ["C", 1.0, 0.5, 0.4501], ["C", 0.1667, 0.8333, 0.4501], ["C", 0.0, 0.0, 0.4501], ["C", 0.1667, 0.3333, 0.4501], ["C", 0.3333, 0.6667, 0.4501], ["C", 0.3333, 0.1667, 0.4501], ["C", 0.5, 0.5, 0.4501], ["C", 0.6667, 0.8333, 0.4501], ["C", 0.5, 1.0, 0.4501], ["C", 0.6667, 0.3333, 0.4501], ["C", 0.8333, 0.6667, 0.4501], ["C", 0.8333, 0.1667, 0.4501], ["Si", 1.0, 0.5, 0.4058], ["Si", 0.1667, 0.8333, 0.4058], ["Si", 0.0, 0.0, 0.4058], ["Si", 0.1667, 0.3333, 0.4058], ["Si", 0.3333, 0.6667, 0.4058], ["Si", 0.3333, 0.1667, 0.4058], ["Si", 0.5, 0.5, 0.4058], ["Si", 0.6667, 0.8333, 0.4058], ["Si", 0.5, 1.0, 0.4058], ["Si", 0.6667, 0.3333, 0.4058], ["Si", 0.8333, 0.6667, 0.4058], ["Si", 0.8333, 0.1667, 0.4058], ["C", 0.1667, 0.6667, 0.391], ["C", 0.3333, 0.0, 0.391], ["C", 0.1667, 0.1667, 0.391], ["C", 0.3333, 0.5, 0.391], ["C", 0.5, 0.8333, 0.391], ["C", 0.5, 0.3333, 0.391], ["C", 0.6667, 0.6667, 0.391], ["C", 0.8333, 0.0, 0.391], ["C", 0.6667, 0.1667, 0.391], ["C", 0.8333, 0.5, 0.391], ["C", 0.0, 0.8333, 0.391], ["C", 0.0, 0.3333, 0.391], ["H", 0.1667, 0.6667, 0.366], ["H", 0.3333, 0.0, 0.366], ["H", 0.1667, 0.1667, 0.366], ["H", 0.3333, 0.5, 0.366], ["H", 0.5, 0.8333, 0.366], ["H", 0.5, 0.3333, 0.366], ["H", 0.6667, 0.6667, 0.366], ["H", 0.8333, 0.0, 0.366], ["H", 0.6667, 0.1667, 0.366], ["H", 0.8333, 0.5, 0.366], ["H", 0.0, 0.8333, 0.366], ["H", 0.0, 0.3333, 0.366], ["Si", 0.9961, 0.496, 0.9993], ["Si", 0.1621, 0.8292, 0.9998], ["Si", 0.9985, 0.9942, 0.9997], ["Si", 0.1612, 0.3284, 0.9992], ["Si", 0.3313, 0.6611, 0.9999], ["Si", 0.336, 0.1649, 0.0001], ["Si", 0.4997, 0.4923, 0.9992], ["Si", 0.6645, 0.827, 0.0033], ["Si", 0.4998, 0.9958, 0.9989], ["Si", 0.6665, 0.3323, 0.9996], ["Si", 0.8312, 0.6638, 0.9993], ["Si", 0.834, 0.1659, 0.9993], ["C", 0.1648, 0.6631, 0.0139], ["C", 0.3321, 0.9956, 0.0138], ["C", 0.1659, 0.1632, 0.0137], ["C", 0.3326, 0.4945, 0.0137], ["C", 0.4971, 0.8295, 0.015], ["C", 0.5003, 0.3299, 0.0156], ["C", 0.6646, 0.6591, 0.0155], ["C", 0.8331, 0.9984, 0.0145], ["C", 0.6657, 0.1641, 0.0137], ["C", 0.8323, 0.4988, 0.0145], ["C", 0.9966, 0.8286, 0.0153], ["C", 0.9982, 0.3319, 0.0152], ["Si", 0.1661, 0.6659, 0.0585], ["Si", 0.3332, 0.9993, 0.0585], ["Si", 0.1666, 0.1662, 0.0584], ["Si", 0.3333, 0.4988, 0.0584], ["Si", 0.499, 0.8328, 0.0591], ["Si", 0.5003, 0.3331, 0.0591], ["Si", 0.6664, 0.6646, 0.0592], ["Si", 0.8339, 0.0004, 0.0589], ["Si", 0.6665, 0.1664, 0.0584], ["Si", 0.8332, 0.5, 0.0587], ["Si", 0.9991, 0.8323, 0.059], ["Si", 0.9996, 0.3333, 0.0589], ["C", 0.1667, 0.5, 0.0736], ["C", 0.3333, 0.8333, 0.0736], ["C", 0.1667, 1.0, 0.0736], ["C", 0.3333, 0.3333, 0.0736], ["C", 0.5, 0.6667, 0.0736], ["C", 0.5, 0.1667, 0.0736], ["C", 0.6667, 0.5, 0.0736], ["C", 0.8333, 0.8333, 0.0736], ["C", 0.6667, 1.0, 0.0736], ["C", 0.8333, 0.3333, 0.0736], ["C", 0.0, 0.6667, 0.0736], ["C", 0.0, 0.1667, 0.0736], ["Si", 0.1667, 0.5, 0.1179], ["Si", 0.3333, 0.8333, 0.1179], ["Si", 0.1667, 1.0, 0.1179], ["Si", 0.3333, 0.3333, 0.1179], ["Si", 0.5, 0.6667, 0.1179], ["Si", 0.5, 0.1667, 0.1179], ["Si", 0.6667, 0.5, 0.1179], ["Si", 0.8333, 0.8333, 0.1179], ["Si", 0.6667, 1.0, 0.1179], ["Si", 0.8333, 0.3333, 0.1179], ["Si", 0.0, 0.6667, 0.1179], ["Si", 0.0, 0.1667, 0.1179], ["C", 0.1667, 0.6667, 0.1327], ["C", 0.3333, 0.0, 0.1327], ["C", 0.1667, 0.1667, 0.1327], ["C", 0.3333, 0.5, 0.1327], ["C", 0.5, 0.8333, 0.1327], ["C", 0.5, 0.3333, 0.1327], ["C", 0.6667, 0.6667, 0.1327], ["C", 0.8333, 0.0, 0.1327], ["C", 0.6667, 0.1667, 0.1327], ["C", 0.8333, 0.5, 0.1327], ["C", 0.0, 0.8333, 0.1327], ["C", 0.0, 0.3333, 0.1327], ["Si", 0.1667, 0.6667, 0.1769], ["Si", 0.3333, 0.0, 0.1769], ["Si", 0.1667, 0.1667, 0.1769], ["Si", 0.3333, 0.5, 0.1769], ["Si", 0.5, 0.8333, 0.1769], ["Si", 0.5, 0.3333, 0.1769], ["Si", 0.6667, 0.6667, 0.1769], ["Si", 0.8333, 0.0, 0.1769], ["Si", 0.6667, 0.1667, 0.1769], ["Si", 0.8333, 0.5, 0.1769], ["Si", 0.0, 0.8333, 0.1769], ["Si", 0.0, 0.3333, 0.1769], ["C", 1.0, 0.5, 0.1915], ["C", 0.1667, 0.8333, 0.1915], ["C", 0.0, 0.0, 0.1915], ["C", 0.1667, 0.3333, 0.1915], ["C", 0.3333, 0.6667, 0.1915], ["C", 0.3333, 0.1667, 0.1915], ["C", 0.5, 0.5, 0.1915], ["C", 0.6667, 0.8333, 0.1915], ["C", 0.5, 1.0, 0.1915], ["C", 0.6667, 0.3333, 0.1915], ["C", 0.8333, 0.6667, 0.1915], ["C", 0.8333, 0.1667, 0.1915], ["Si", 1.0, 0.5, 0.2358], ["Si", 0.1667, 0.8333, 0.2358], ["Si", 0.0, 0.0, 0.2358], ["Si", 0.1667, 0.3333, 0.2358], ["Si", 0.3333, 0.6667, 0.2358], ["Si", 0.3333, 0.1667, 0.2358], ["Si", 0.5, 0.5, 0.2358], ["Si", 0.6667, 0.8333, 0.2358], ["Si", 0.5, 1.0, 0.2358], ["Si", 0.6667, 0.3333, 0.2358], ["Si", 0.8333, 0.6667, 0.2358], ["Si", 0.8333, 0.1667, 0.2358], ["C", 0.1667, 0.6667, 0.2506], ["C", 0.3333, 0.0, 0.2506], ["C", 0.1667, 0.1667, 0.2506], ["C", 0.3333, 0.5, 0.2506], ["C", 0.5, 0.8333, 0.2506], ["C", 0.5, 0.3333, 0.2506], ["C", 0.6667, 0.6667, 0.2506], ["C", 0.8333, 0.0, 0.2506], ["C", 0.6667, 0.1667, 0.2506], ["C", 0.8333, 0.5, 0.2506], ["C", 0.0, 0.8333, 0.2506], ["C", 0.0, 0.3333, 0.2506], ["H", 0.1667, 0.6667, 0.2756], ["H", 0.3333, 0.0, 0.2756], ["H", 0.1667, 0.1667, 0.2756], ["H", 0.3333, 0.5, 0.2756], ["H", 0.5, 0.8333, 0.2756], ["H", 0.5, 0.3333, 0.2756], ["H", 0.6667, 0.6667, 0.2756], ["H", 0.8333, 0.0, 0.2756], ["H", 0.6667, 0.1667, 0.2756], ["H", 0.8333, 0.5, 0.2756], ["H", 0.0, 0.8333, 0.2756], ["H", 0.0, 0.3333, 0.2756], ["O", 0.9961, 0.9734, 0.9618], ["O", 0.2597, 0.9337, 0.8562], ["Ti", 0.9413, 0.2606, 0.8288], ["O", 0.858, 0.859, 0.7316], ["O", 0.1827, 0.9747, 0.7375], ["O", 0.96, 0.2254, 0.7405], ["Ti", 0.2259, 0.845, 0.7734], ["O", 0.6923, 0.5416, 0.8474], ["Ti", 0.8423, 0.4913, 0.9304], ["O", 0.2717, 0.5136, 0.785], ["O", 0.5346, 0.5293, 0.6801], ["O", 0.8228, 0.6087, 0.788], ["O", 0.1045, 0.3706, 0.8488], ["Ti", 0.4715, 0.0204, 0.7256], ["O", 0.1431, 0.5035, 0.7298], ["O", 0.4494, 0.4598, 0.7418], ["O", 0.1579, 0.8288, 0.68], ["O", 0.0875, 0.6347, 0.8457], ["O", 0.7064, 0.5441, 0.727], ["O", 0.8691, 0.3594, 0.9095], ["O", 0.3268, 0.6511, 0.9618], ["O", 0.7909, 0.0847, 0.7893], ["O", 0.8476, 0.1761, 0.9612], ["Ti", 0.1224, 0.3294, 0.7683], ["Ti", 0.2158, 0.3221, 0.8759], ["O", 0.379, 0.433, 0.8539], ["O", 0.5928, 0.7434, 0.7386], ["O", 0.5625, 0.0201, 0.83], ["O", 0.5066, 0.4765, 0.9605], ["O", 0.2997, 0.7754, 0.8028], ["Ti", 0.0446, 0.0214, 0.8198], ["O", 0.3339, 0.2719, 0.9043], ["O", 0.962, 0.8189, 0.843], ["Ti", 0.6908, 0.2683, 0.8798], ["O", 0.4182, 0.2622, 0.7987], ["O", 0.505, 0.9891, 0.9607], ["O", 0.1694, 0.136, 0.856], ["O", 0.0324, 0.0052, 0.6798], ["O", 0.8468, 0.2005, 0.6799], ["Ti", 0.7002, 0.712, 0.7063], ["O", 0.0168, 0.5095, 0.6795], ["O", 0.6789, 0.0966, 0.8902], ["O", 0.1835, 0.4418, 0.9067], ["O", 0.8399, 0.8419, 0.9081], ["Ti", 0.9999, 0.3392, 0.7031], ["O", 0.6802, 0.2657, 0.7887], ["Ti", 0.3107, 0.1535, 0.7636], ["Ti", 0.7775, 0.6864, 0.8182], ["Ti", 0.512, 0.4158, 0.8318], ["O", 0.9872, 0.3786, 0.7922], ["O", 0.9685, 0.6665, 0.907], ["O", 0.1385, 0.3208, 0.9616], ["O", 0.3617, 0.2333, 0.6798], ["O", 0.8449, 0.386, 0.7359], ["O", 0.6578, 0.8004, 0.9663], ["Ti", 0.5226, 0.1485, 0.8107], ["O", 0.8328, 0.6662, 0.9595], ["O", 0.1413, 0.3335, 0.6801], ["O", 0.6698, 0.8291, 0.6795], ["O", 0.8444, 0.8837, 0.7982], ["Ti", 0.1775, 0.6628, 0.7077], ["O", 0.5237, 0.2458, 0.8502], ["O", 0.4078, 0.0287, 0.7762], ["O", 0.4892, 0.6166, 0.9108], ["O", 0.6609, 0.4093, 0.907], ["O", 0.8726, 0.0729, 0.8461], ["Ti", 0.5113, 0.973, 0.9183], ["O", 0.4647, 0.198, 0.7324], ["Ti", 0.1477, 0.5926, 0.8079], ["O", 0.3165, 0.8238, 0.7355], ["O", 0.669, 0.3463, 0.9613], ["Ti", 0.4836, 0.319, 0.9345], ["Ti", 0.0789, 0.7751, 0.8677], ["O", 0.4902, 0.0113, 0.6835], ["Ti", 0.9919, 0.2897, 0.9326], ["O", 0.649, 0.3469, 0.6806], ["Ti", 0.8605, 0.5582, 0.748], ["Ti", 0.7978, 0.9806, 0.888], ["Ti", 0.7878, 0.2235, 0.7611], ["Ti", 0.2946, 0.0826, 0.8823], ["O", 0.4617, 0.119, 0.9071], ["O", 0.2126, 0.2388, 0.7512], ["O", 0.5846, 0.8179, 0.7896], ["Ti", 0.4676, 0.5914, 0.7679], ["O", 0.3618, 0.1804, 0.9623], ["O", 0.3157, 0.6774, 0.6801], ["O", 0.0117, 0.6941, 0.7249], ["O", 0.8129, 0.308, 0.848], ["O", 0.9718, 0.1561, 0.9042], ["Ti", 0.6763, 0.9412, 0.8238], ["Ti", 0.5158, 0.3652, 0.7051], ["O", 0.0668, 0.6533, 0.7786], ["O", 0.3588, 0.7999, 0.9062], ["Ti", 0.6642, 0.7342, 0.9291], ["O", 0.8474, 0.7129, 0.6791], ["O", 0.6734, 0.8352, 0.8569], ["Ti", 0.0379, 0.8806, 0.7088], ["O", 0.5669, 0.5706, 0.8018], ["O", 0.6434, 0.8944, 0.9165], ["O", 0.1608, 0.9885, 0.7949], ["O", 0.0683, 0.1909, 0.8017], ["Ti", 0.7418, 0.9085, 0.7624], ["O", 0.1374, 0.9445, 0.9039], ["Ti", 0.0104, 0.8408, 0.9361], ["O", 0.6484, 0.0542, 0.7395], ["O", 0.1409, 0.8255, 0.9618], ["O", 0.9796, 0.4867, 0.9609], ["Ti", 0.3281, 0.6217, 0.9204]]}, "structure_after_r2scan": {"lattice_angstrom": [[9.228, 5.328, 0.0], [-9.228, 5.328, 0.0], [0.0, 0.0, 42.713]], "sites_fractional": [["Si", 0.0022, 0.5036, 0.6406], ["Si", 0.1659, 0.8352, 0.6414], ["Si", 0.006, 0.0029, 0.6422], ["Si", 0.1638, 0.3348, 0.6416], ["Si", 0.3321, 0.6701, 0.6419], ["Si", 0.3371, 0.1799, 0.6421], ["Si", 0.506, 0.5076, 0.6412], ["Si", 0.6682, 0.8362, 0.6415], ["Si", 0.4971, 0.0038, 0.6433], ["Si", 0.6644, 0.3372, 0.6425], ["Si", 0.8374, 0.6757, 0.6412], ["Si", 0.8342, 0.1724, 0.6416], ["C", 0.1675, 0.6703, 0.6262], ["C", 0.3329, 0.0064, 0.6284], ["C", 0.1679, 0.1712, 0.6271], ["C", 0.3345, 0.503, 0.6284], ["C", 0.5004, 0.8378, 0.6283], ["C", 0.5029, 0.3403, 0.626], ["C", 0.6695, 0.6719, 0.626], ["C", 0.8365, 0.0044, 0.6285], ["C", 0.665, 0.1692, 0.6282], ["C", 0.8339, 0.5041, 0.6283], ["C", 0.0028, 0.8374, 0.6259], ["C", 0.9999, 0.3368, 0.6258], ["Si", 0.1667, 0.6671, 0.5824], ["Si", 0.3331, 0.0013, 0.5834], ["Si", 0.1668, 0.1672, 0.5829], ["Si", 0.3334, 0.5002, 0.5832], ["Si", 0.4999, 0.8342, 0.5832], ["Si", 0.5005, 0.3345, 0.5825], ["Si", 0.6671, 0.6672, 0.5824], ["Si", 0.8342, 0.0007, 0.5833], ["Si", 0.6659, 0.1669, 0.5833], ["Si", 0.8331, 0.5005, 0.5832], ["Si", 0.0005, 0.834, 0.5824], ["Si", 0.9999, 0.3337, 0.5823], ["C", 0.1667, 0.5, 0.568], ["C", 0.3333, 0.8333, 0.568], ["C", 0.1667, 1.0, 0.568], ["C", 0.3333, 0.3333, 0.568], ["C", 0.5, 0.6667, 0.568], ["C", 0.5, 0.1667, 0.568], ["C", 0.6667, 0.5, 0.568], ["C", 0.8333, 0.8333, 0.568], ["C", 0.6667, 1.0, 0.568], ["C", 0.8333, 0.3333, 0.568], ["C", 0.0, 0.6667, 0.568], ["C", 0.0, 0.1667, 0.568], ["Si", 0.1667, 0.5, 0.5237], ["Si", 0.3333, 0.8333, 0.5237], ["Si", 0.1667, 1.0, 0.5237], ["Si", 0.3333, 0.3333, 0.5237], ["Si", 0.5, 0.6667, 0.5237], ["Si", 0.5, 0.1667, 0.5237], ["Si", 0.6667, 0.5, 0.5237], ["Si", 0.8333, 0.8333, 0.5237], ["Si", 0.6667, 1.0, 0.5237], ["Si", 0.8333, 0.3333, 0.5237], ["Si", 0.0, 0.6667, 0.5237], ["Si", 0.0, 0.1667, 0.5237], ["C", 0.1667, 0.6667, 0.5089], ["C", 0.3333, 0.0, 0.5089], ["C", 0.1667, 0.1667, 0.5089], ["C", 0.3333, 0.5, 0.5089], ["C", 0.5, 0.8333, 0.5089], ["C", 0.5, 0.3333, 0.5089], ["C", 0.6667, 0.6667, 0.5089], ["C", 0.8333, 0.0, 0.5089], ["C", 0.6667, 0.1667, 0.5089], ["C", 0.8333, 0.5, 0.5089], ["C", 0.0, 0.8333, 0.5089], ["C", 0.0, 0.3333, 0.5089], ["Si", 0.1667, 0.6667, 0.4647], ["Si", 0.3333, 0.0, 0.4647], ["Si", 0.1667, 0.1667, 0.4647], ["Si", 0.3333, 0.5, 0.4647], ["Si", 0.5, 0.8333, 0.4647], ["Si", 0.5, 0.3333, 0.4647], ["Si", 0.6667, 0.6667, 0.4647], ["Si", 0.8333, 0.0, 0.4647], ["Si", 0.6667, 0.1667, 0.4647], ["Si", 0.8333, 0.5, 0.4647], ["Si", 0.0, 0.8333, 0.4647], ["Si", 0.0, 0.3333, 0.4647], ["C", 1.0, 0.5, 0.4501], ["C", 0.1667, 0.8333, 0.4501], ["C", 0.0, 0.0, 0.4501], ["C", 0.1667, 0.3333, 0.4501], ["C", 0.3333, 0.6667, 0.4501], ["C", 0.3333, 0.1667, 0.4501], ["C", 0.5, 0.5, 0.4501], ["C", 0.6667, 0.8333, 0.4501], ["C", 0.5, 1.0, 0.4501], ["C", 0.6667, 0.3333, 0.4501], ["C", 0.8333, 0.6667, 0.4501], ["C", 0.8333, 0.1667, 0.4501], ["Si", 1.0, 0.5, 0.4058], ["Si", 0.1667, 0.8333, 0.4058], ["Si", 0.0, 0.0, 0.4058], ["Si", 0.1667, 0.3333, 0.4058], ["Si", 0.3333, 0.6667, 0.4058], ["Si", 0.3333, 0.1667, 0.4058], ["Si", 0.5, 0.5, 0.4058], ["Si", 0.6667, 0.8333, 0.4058], ["Si", 0.5, 1.0, 0.4058], ["Si", 0.6667, 0.3333, 0.4058], ["Si", 0.8333, 0.6667, 0.4058], ["Si", 0.8333, 0.1667, 0.4058], ["C", 0.1667, 0.6667, 0.391], ["C", 0.3333, 0.0, 0.391], ["C", 0.1667, 0.1667, 0.391], ["C", 0.3333, 0.5, 0.391], ["C", 0.5, 0.8333, 0.391], ["C", 0.5, 0.3333, 0.391], ["C", 0.6667, 0.6667, 0.391], ["C", 0.8333, 0.0, 0.391], ["C", 0.6667, 0.1667, 0.391], ["C", 0.8333, 0.5, 0.391], ["C", 0.0, 0.8333, 0.391], ["C", 0.0, 0.3333, 0.391], ["H", 0.1667, 0.6667, 0.366], ["H", 0.3333, 0.0, 0.366], ["H", 0.1667, 0.1667, 0.366], ["H", 0.3333, 0.5, 0.366], ["H", 0.5, 0.8333, 0.366], ["H", 0.5, 0.3333, 0.366], ["H", 0.6667, 0.6667, 0.366], ["H", 0.8333, 0.0, 0.366], ["H", 0.6667, 0.1667, 0.366], ["H", 0.8333, 0.5, 0.366], ["H", 0.0, 0.8333, 0.366], ["H", 0.0, 0.3333, 0.366], ["Si", 0.996, 0.4939, 0.9993], ["Si", 0.1627, 0.8286, 1.0], ["Si", 0.9985, 0.9932, 0.9997], ["Si", 0.1608, 0.3276, 0.9992], ["Si", 0.3313, 0.6605, 0.9998], ["Si", 0.3356, 0.1644, 0.0002], ["Si", 0.4991, 0.4922, 0.9995], ["Si", 0.6647, 0.8259, 0.0028], ["Si", 0.4994, 0.9947, 0.999], ["Si", 0.6659, 0.3312, 0.9999], ["Si", 0.832, 0.6623, 0.9997], ["Si", 0.8333, 0.1641, 0.9995], ["C", 0.1647, 0.6621, 0.0136], ["C", 0.3322, 0.9952, 0.0137], ["C", 0.1658, 0.1626, 0.0135], ["C", 0.3319, 0.494, 0.0135], ["C", 0.4976, 0.8287, 0.0147], ["C", 0.5, 0.3295, 0.0155], ["C", 0.665, 0.6587, 0.0153], ["C", 0.8327, 0.9969, 0.0142], ["C", 0.6653, 0.1631, 0.0135], ["C", 0.8325, 0.4972, 0.0145], ["C", 0.9973, 0.8281, 0.0153], ["C", 0.9978, 0.3302, 0.0151], ["Si", 0.166, 0.6656, 0.0584], ["Si", 0.3332, 0.9991, 0.0585], ["Si", 0.1665, 0.166, 0.0584], ["Si", 0.3331, 0.4987, 0.0584], ["Si", 0.4991, 0.8326, 0.0589], ["Si", 0.5002, 0.333, 0.0591], ["Si", 0.6664, 0.6644, 0.0592], ["Si", 0.8337, 0.0, 0.0588], ["Si", 0.6664, 0.1661, 0.0584], ["Si", 0.8332, 0.4997, 0.0588], ["Si", 0.9992, 0.8322, 0.0591], ["Si", 0.9995, 0.333, 0.0589], ["C", 0.1667, 0.5, 0.0736], ["C", 0.3333, 0.8333, 0.0736], ["C", 0.1667, 1.0, 0.0736], ["C", 0.3333, 0.3333, 0.0736], ["C", 0.5, 0.6667, 0.0736], ["C", 0.5, 0.1667, 0.0736], ["C", 0.6667, 0.5, 0.0736], ["C", 0.8333, 0.8333, 0.0736], ["C", 0.6667, 1.0, 0.0736], ["C", 0.8333, 0.3333, 0.0736], ["C", 0.0, 0.6667, 0.0736], ["C", 0.0, 0.1667, 0.0736], ["Si", 0.1667, 0.5, 0.1179], ["Si", 0.3333, 0.8333, 0.1179], ["Si", 0.1667, 1.0, 0.1179], ["Si", 0.3333, 0.3333, 0.1179], ["Si", 0.5, 0.6667, 0.1179], ["Si", 0.5, 0.1667, 0.1179], ["Si", 0.6667, 0.5, 0.1179], ["Si", 0.8333, 0.8333, 0.1179], ["Si", 0.6667, 1.0, 0.1179], ["Si", 0.8333, 0.3333, 0.1179], ["Si", 0.0, 0.6667, 0.1179], ["Si", 0.0, 0.1667, 0.1179], ["C", 0.1667, 0.6667, 0.1327], ["C", 0.3333, 0.0, 0.1327], ["C", 0.1667, 0.1667, 0.1327], ["C", 0.3333, 0.5, 0.1327], ["C", 0.5, 0.8333, 0.1327], ["C", 0.5, 0.3333, 0.1327], ["C", 0.6667, 0.6667, 0.1327], ["C", 0.8333, 0.0, 0.1327], ["C", 0.6667, 0.1667, 0.1327], ["C", 0.8333, 0.5, 0.1327], ["C", 0.0, 0.8333, 0.1327], ["C", 0.0, 0.3333, 0.1327], ["Si", 0.1667, 0.6667, 0.1769], ["Si", 0.3333, 0.0, 0.1769], ["Si", 0.1667, 0.1667, 0.1769], ["Si", 0.3333, 0.5, 0.1769], ["Si", 0.5, 0.8333, 0.1769], ["Si", 0.5, 0.3333, 0.1769], ["Si", 0.6667, 0.6667, 0.1769], ["Si", 0.8333, 0.0, 0.1769], ["Si", 0.6667, 0.1667, 0.1769], ["Si", 0.8333, 0.5, 0.1769], ["Si", 0.0, 0.8333, 0.1769], ["Si", 0.0, 0.3333, 0.1769], ["C", 1.0, 0.5, 0.1915], ["C", 0.1667, 0.8333, 0.1915], ["C", 0.0, 0.0, 0.1915], ["C", 0.1667, 0.3333, 0.1915], ["C", 0.3333, 0.6667, 0.1915], ["C", 0.3333, 0.1667, 0.1915], ["C", 0.5, 0.5, 0.1915], ["C", 0.6667, 0.8333, 0.1915], ["C", 0.5, 1.0, 0.1915], ["C", 0.6667, 0.3333, 0.1915], ["C", 0.8333, 0.6667, 0.1915], ["C", 0.8333, 0.1667, 0.1915], ["Si", 1.0, 0.5, 0.2358], ["Si", 0.1667, 0.8333, 0.2358], ["Si", 0.0, 0.0, 0.2358], ["Si", 0.1667, 0.3333, 0.2358], ["Si", 0.3333, 0.6667, 0.2358], ["Si", 0.3333, 0.1667, 0.2358], ["Si", 0.5, 0.5, 0.2358], ["Si", 0.6667, 0.8333, 0.2358], ["Si", 0.5, 1.0, 0.2358], ["Si", 0.6667, 0.3333, 0.2358], ["Si", 0.8333, 0.6667, 0.2358], ["Si", 0.8333, 0.1667, 0.2358], ["C", 0.1667, 0.6667, 0.2506], ["C", 0.3333, 0.0, 0.2506], ["C", 0.1667, 0.1667, 0.2506], ["C", 0.3333, 0.5, 0.2506], ["C", 0.5, 0.8333, 0.2506], ["C", 0.5, 0.3333, 0.2506], ["C", 0.6667, 0.6667, 0.2506], ["C", 0.8333, 0.0, 0.2506], ["C", 0.6667, 0.1667, 0.2506], ["C", 0.8333, 0.5, 0.2506], ["C", 0.0, 0.8333, 0.2506], ["C", 0.0, 0.3333, 0.2506], ["H", 0.1667, 0.6667, 0.2756], ["H", 0.3333, 0.0, 0.2756], ["H", 0.1667, 0.1667, 0.2756], ["H", 0.3333, 0.5, 0.2756], ["H", 0.5, 0.8333, 0.2756], ["H", 0.5, 0.3333, 0.2756], ["H", 0.6667, 0.6667, 0.2756], ["H", 0.8333, 0.0, 0.2756], ["H", 0.6667, 0.1667, 0.2756], ["H", 0.8333, 0.5, 0.2756], ["H", 0.0, 0.8333, 0.2756], ["H", 0.0, 0.3333, 0.2756], ["O", 0.9959, 0.9714, 0.9616], ["O", 0.2596, 0.935, 0.8554], ["Ti", 0.9449, 0.2582, 0.8296], ["O", 0.8596, 0.8408, 0.7323], ["O", 0.1866, 0.9619, 0.7369], ["O", 0.9582, 0.2159, 0.7398], ["Ti", 0.2282, 0.8269, 0.7736], ["O", 0.6929, 0.522, 0.8477], ["Ti", 0.839, 0.4904, 0.9312], ["O", 0.2721, 0.4961, 0.785], ["O", 0.5327, 0.5226, 0.6801], ["O", 0.8266, 0.5882, 0.788], ["O", 0.1107, 0.3752, 0.8473], ["Ti", 0.4535, 0.0098, 0.7235], ["O", 0.1419, 0.4928, 0.7299], ["O", 0.4444, 0.4418, 0.7412], ["O", 0.1535, 0.8183, 0.6799], ["O", 0.0999, 0.633, 0.8473], ["O", 0.7024, 0.5297, 0.7268], ["O", 0.8685, 0.3603, 0.9095], ["O", 0.3271, 0.651, 0.9615], ["O", 0.7797, 0.0493, 0.7834], ["O", 0.8448, 0.1733, 0.961], ["Ti", 0.116, 0.3167, 0.7685], ["Ti", 0.22, 0.322, 0.8767], ["O", 0.3779, 0.4259, 0.8525], ["O", 0.5931, 0.7243, 0.7391], ["O", 0.562, 0.0049, 0.8294], ["O", 0.5052, 0.4759, 0.9604], ["O", 0.309, 0.7613, 0.8028], ["Ti", 0.0432, 0.0118, 0.8212], ["O", 0.3338, 0.2732, 0.904], ["O", 0.9632, 0.8033, 0.844], ["Ti", 0.6935, 0.2708, 0.8797], ["O", 0.4156, 0.2476, 0.7994], ["O", 0.5023, 0.9871, 0.9606], ["O", 0.1648, 0.1321, 0.8568], ["O", 0.03, 0.9951, 0.6801], ["O", 0.844, 0.1937, 0.6797], ["Ti", 0.6921, 0.6963, 0.705], ["O", 0.0153, 0.5019, 0.6794], ["O", 0.674, 0.0962, 0.8901], ["O", 0.1819, 0.4412, 0.9059], ["O", 0.8384, 0.8454, 0.9079], ["Ti", 0.9979, 0.3289, 0.7027], ["O", 0.6783, 0.2436, 0.7887], ["Ti", 0.3028, 0.1376, 0.7645], ["Ti", 0.7854, 0.6643, 0.8192], ["Ti", 0.5092, 0.3995, 0.8317], ["O", 0.9845, 0.364, 0.7923], ["O", 0.9663, 0.6636, 0.9076], ["O", 0.1377, 0.321, 0.9613], ["O", 0.3561, 0.2239, 0.6796], ["O", 0.8407, 0.3703, 0.735], ["O", 0.6596, 0.7969, 0.9657], ["Ti", 0.5197, 0.1321, 0.811], ["O", 0.8374, 0.6621, 0.96], ["O", 0.1401, 0.3261, 0.6798], ["O", 0.6679, 0.8202, 0.6797], ["O", 0.8425, 0.8611, 0.8009], ["Ti", 0.1747, 0.6497, 0.7074], ["O", 0.524, 0.2346, 0.8504], ["O", 0.401, 0.0147, 0.7772], ["O", 0.4827, 0.6142, 0.9099], ["O", 0.6597, 0.4091, 0.9072], ["O", 0.8637, 0.0633, 0.845], ["Ti", 0.5056, 0.9724, 0.9184], ["O", 0.4556, 0.1879, 0.7328], ["Ti", 0.1574, 0.5825, 0.8101], ["O", 0.3133, 0.808, 0.7357], ["O", 0.6669, 0.3454, 0.9613], ["Ti", 0.4843, 0.3206, 0.9355], ["Ti", 0.0849, 0.7705, 0.869], ["O", 0.4787, 0.0021, 0.682], ["Ti", 0.9889, 0.2917, 0.9336], ["O", 0.6437, 0.3374, 0.6806], ["Ti", 0.855, 0.5413, 0.7469], ["Ti", 0.7966, 0.9859, 0.8883], ["Ti", 0.7772, 0.2016, 0.7588], ["Ti", 0.2914, 0.0785, 0.8827], ["O", 0.456, 0.1159, 0.9075], ["O", 0.2028, 0.2203, 0.7524], ["O", 0.5818, 0.7867, 0.7913], ["Ti", 0.4678, 0.5731, 0.7686], ["O", 0.3603, 0.18, 0.9622], ["O", 0.3148, 0.6702, 0.68], ["O", 0.0116, 0.6816, 0.726], ["O", 0.814, 0.3053, 0.8479], ["O", 0.9668, 0.1586, 0.9035], ["Ti", 0.6703, 0.9192, 0.824], ["Ti", 0.5078, 0.3518, 0.7052], ["O", 0.0732, 0.6407, 0.7811], ["O", 0.3533, 0.799, 0.9055], ["Ti", 0.6598, 0.7379, 0.9276], ["O", 0.8465, 0.7034, 0.6793], ["O", 0.667, 0.8275, 0.8589], ["Ti", 0.0358, 0.8687, 0.7086], ["O", 0.5712, 0.5474, 0.8009], ["O", 0.6384, 0.8947, 0.9163], ["O", 0.154, 0.9792, 0.7952], ["O", 0.0576, 0.175, 0.8024], ["Ti", 0.748, 0.8774, 0.7646], ["O", 0.1374, 0.9392, 0.9041], ["Ti", 0.0102, 0.8371, 0.9369], ["O", 0.6314, 0.0569, 0.7358], ["O", 0.1429, 0.8242, 0.9617], ["O", 0.9785, 0.4799, 0.9607], ["Ti", 0.3237, 0.6214, 0.9201]]}, "definitions": "The barrier for holes is the channel's valence edge less the insulator's, and that for electrons is the insulator's conduction edge less the channel's. By our own rule, the glass's valence edge passes over one filled level for every 20 anions, which in oxides usually puts it 0.2 to 0.7 eV under the highest, and with nitrogen can put it further. Its conduction edge passes over up to as many empty levels that are spread over fewer than ten atoms.", "notes_on_the_results": {"known_limit": "Against 12 measured cases on GaN and SiC, ten of this method's conduction edges were within about 0.8 eV, as often high as low. MgO's was about 3 eV too low, and that of an oxide of Al and Ti 1.5 eV too high. So a change in the barrier for electrons between insulators was no better than predicting none. "}, "run_times": ["r²SCAN and HSE06 on the channel's crystal (8 atoms): 8 s on 16 vCPUs (Intel Xeon).", "melt, quench and vibrations of the glass with PET-MAD, 6 runs (105 atoms): 1,273 to 3,228 s each on 4 vCPUs (AMD EPYC, Intel Xeon).", "r²SCAN relaxation of the glass in the DFT code, 6 runs (105 atoms): 143 to 1,404 s each on 16 vCPUs (AMD EPYC, Intel Xeon).", "levels of the glass in the DFT code, once with HSE06 and twice with dielectric-dependent PBE0, 6 runs (105 atoms): 282 to 732 s each on 16 vCPUs (AMD EPYC).", "melt and quench of the insulator on the channel with PET-MAD, 10 runs (276 atoms): 699 to 2,722 s each on 16 vCPUs (AMD EPYC, Intel Xeon).", "r²SCAN relaxation of the stack in the DFT code, 10 runs (372 atoms): 175 to 403 s each on 16 vCPUs (AMD EPYC, Intel Xeon)."]}